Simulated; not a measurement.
{"property": "core-level binding energies and their shifts (XPS)", "molecule": "SiMe3(OEt)", "molecule_name": "ethoxytrimethylsilane", "structure_from": "One conformer of a single free molecule, which r²SCAN+rVV10 in our DFT code relaxed from the learned potential OrbMol's. Some such vapours are largely dimers, and some of these compounds may never have been made.", "series": ["Core levels of trimethylsilyl compounds, Me3SiX, as free molecules, changing the group X"], "definition": "A binding energy is the energy that takes one electron out of that atom's core shell, with the other electrons relaxed and the nuclei held, as in the main line of an X-ray photoelectron spectrum (XPS). It counts from the vacuum level. A shift is this line less the other, so that a positive one is a higher binding energy. Its initial-state part is the change in the depth of the shell's Kohn–Sham level without a hole, and its final-state part is the rest, which is negative where the hole is better screened. Satellites, multiplets and vibrations are left out.", "method": "Plane-wave PAW DFT in VASP 6.6.1, in r²SCAN, HSE06, RPBE and PBEsol, all on that one structure, with a cutoff of 450 eV, real-space projectors, Gaussian smearing of 0.05 eV and a cube 18 Å wide, with the Coulomb kernel cut off. The PAW files are Si_GW, C, H and O. Each energy is the difference of two self-consistent total energies, with and without the hole (ΔSCF). The hole is spherical and has no spin, and the rest of the core is frozen. The runs have no spin. The electron leaves the molecule. With a hole the bands' fillings are held, with few or no empty bands, so VASP's warnings of too few bands and of their order are expected. The energy is minimised until a step gains under 3 meV, or for at most 40 steps (twice, if those still gain over 30), in PBEsol from the ground state's orbitals, and then in each other functional from the last one's. That aims at the state which grows out of the ground state, though where the hole pulls an empty level down, electrons can drift into it. Charges are Bader's, from critic2, and count the hole's own. They're only a rough guide to a shift, since a hole makes its atom's basin swell, and the border between two atoms of one element moves easily.", "scale": "The calculation gives only differences, so each functional is made to match one measured line of each element, which no shift depends on: Si 2p3/2 at 107.1 eV in SiH4 gas (our estimate from the 107.3 eV that Ozaki et al., 2016 give for Si 2p, which we take for the doublet's centre); C 1s at 290.84 eV in CH4 gas (as given by Wang and Chong, 2025); O 1s at 539.9 eV in H2O gas (as given by Ozaki et al., 2016).", "known_errors": "Our lab check was on free molecules. r²SCAN missed 90 measured shifts between two gases or two atoms of one by 0.14 eV on average, or 7% of their mean size (HSE06 by 0.16 eV, RPBE by 0.21 eV and PBEsol by 0.17 eV), and by 0.8 at most, and had the right sign in 86 of the 86 of 0.2 eV or more. That met our own marks. On the molecules by which we chose the PAW files, r²SCAN's shifts differed on average from those of all-electron PySCF, whose whole core relaxes, by 0.18 eV for Si (7%; 6 molecules; 0.11 eV in the final-state part alone), 0.05 eV for C (1%; 10 molecules; 0.03 eV in the final-state part alone) and 0.03 eV for O (2%; 8 molecules; 0.05 eV in the final-state part alone). A line also depends on its structure: bonds 0.02 Å shorter moved one molecule's Hf 4f by 0.22 eV.", "lines": [{"line": "Si 2p3/2", "atom": "Si1", "which_is": "Si bonded to O and 3 C", "atoms_like_it_with_itself": 1, "bond_lengths_ang": {"O": [1.65], "C": [1.86, 1.87, 1.87]}, "binding_energy_eV": {"r²SCAN": 106.24, "HSE06": 106.27, "RPBE": 106.15, "PBEsol": 106.23}, "shifts": [{"from": "free SiH4's Si bonded to 4 H", "eV": {"r²SCAN": -0.86, "HSE06": -0.83, "RPBE": -0.95, "PBEsol": -0.87}, "initial-state_part_in_r²SCAN_eV": -0.37, "final-state_part_in_r²SCAN_eV": -0.49}], "in_r²SCAN": {"bader_charge_without_and_with_the_hole_e": [2.9, 2.25]}}, {"line": "C 1s", "atom": "C2", "which_is": "C bonded to 3 H and Si", "atoms_like_it_with_itself": 3, "bond_lengths_ang": {"H": [1.09, 1.09, 1.09], "Si": [1.87]}, "binding_energy_eV": {"r²SCAN": 289.78, "HSE06": 289.81, "RPBE": 289.75, "PBEsol": 289.84}, "shifts": [{"from": "free CH4's C bonded to 4 H", "eV": {"r²SCAN": -1.06, "HSE06": -1.03, "RPBE": -1.09, "PBEsol": -1.0}, "initial-state_part_in_r²SCAN_eV": -0.2, "final-state_part_in_r²SCAN_eV": -0.86}], "in_r²SCAN": {"bader_charge_without_and_with_the_hole_e": [-0.68, -1.38], "range_of_the_like_atoms'_initial-state_shifts_from_this_one_eV": [-0.06, 0.0]}}, {"line": "C 1s", "atom": "C3", "which_is": "C bonded to 3 H and C", "atoms_like_it_with_itself": 1, "bond_lengths_ang": {"H": [1.09, 1.09, 1.09], "C": [1.51]}, "binding_energy_eV": {"r²SCAN": 290.51, "HSE06": 290.52, "RPBE": 290.47, "PBEsol": 290.53}, "shifts": [{"from": "free CH4's C bonded to 4 H", "eV": {"r²SCAN": -0.33, "HSE06": -0.32, "RPBE": -0.37, "PBEsol": -0.31}, "initial-state_part_in_r²SCAN_eV": 0.2, "final-state_part_in_r²SCAN_eV": -0.53}], "in_r²SCAN": {"bader_charge_without_and_with_the_hole_e": [0.1, -1.08]}}, {"line": "C 1s", "atom": "C4", "which_is": "C bonded to 2 H, O and C", "atoms_like_it_with_itself": 1, "bond_lengths_ang": {"H": [1.1, 1.1], "O": [1.42], "C": [1.51]}, "binding_energy_eV": {"r²SCAN": 292.04, "HSE06": 292.06, "RPBE": 291.92, "PBEsol": 292.02}, "shifts": [{"from": "free CH4's C bonded to 4 H", "eV": {"r²SCAN": 1.2, "HSE06": 1.22, "RPBE": 1.08, "PBEsol": 1.18}, "initial-state_part_in_r²SCAN_eV": 1.89, "final-state_part_in_r²SCAN_eV": -0.69}], "in_r²SCAN": {"bader_charge_without_and_with_the_hole_e": [0.62, -0.54]}}, {"line": "O 1s", "atom": "O5", "which_is": "O bonded to C and Si", "atoms_like_it_with_itself": 1, "bond_lengths_ang": {"C": [1.42], "Si": [1.65]}, "binding_energy_eV": {"r²SCAN": 537.34, "HSE06": 537.3, "RPBE": 537.24, "PBEsol": 537.43}, "shifts": [{"from": "free H2O's O bonded to 2 H", "eV": {"r²SCAN": -2.56, "HSE06": -2.6, "RPBE": -2.66, "PBEsol": -2.47}, "initial-state_part_in_r²SCAN_eV": -0.65, "final-state_part_in_r²SCAN_eV": -1.91}], "in_r²SCAN": {"bader_charge_without_and_with_the_hole_e": [-1.4, -0.78]}}], "agreement_of_the_functionals": {"shifts_whose_sign_they_agree_on": 5, "shifts_whose_sign_they_disagree_on": 0, "their_mean_span": "0.12 eV, or 10% of the shifts' mean size"}, "structure": {"about": "In Å. The atoms with lines are numbered.", "atoms": ["Si1 0.00 0.00 0.00", "C2 1.09 -0.96 -1.17", "C3 2.15 3.23 0.88", "C4 1.91 1.74 0.80", "O5 0.62 1.51 0.25", "C -0.12 -0.92 1.62", "H -0.59 -1.89 1.48", "H 0.86 -1.09 2.07", "H -0.73 -0.36 2.35", "H 2.08 -1.14 -0.75", "H 1.22 -0.43 -2.11", "H 0.66 -1.94 -1.39", "C -1.68 0.28 -0.74", "H -2.31 0.86 -0.06", "H -1.61 0.83 -1.68", "H -2.19 -0.66 -0.94", "H 2.10 3.68 -0.11", "H 1.40 3.71 1.51", "H 3.14 3.44 1.30", "H 2.68 1.27 0.17", "H 1.98 1.29 1.79"]}, "run_times": ["the ground state of a molecule in VASP, in PBEsol and then RPBE and then r²SCAN and then HSE06 (21 atoms): 337 s on 16 vCPUs (AMD EPYC).", "a core hole of a molecule in VASP, in PBEsol and then RPBE and then r²SCAN and then HSE06, 5 runs (21 atoms): 212 to 325 s each on 16 vCPUs (AMD EPYC, Intel Xeon)."]}